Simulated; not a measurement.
{"formula": "CsBiBeCl6", "space_group": "P3", "property": "refractive index and optical absorption", "method": {"name": "r²SCAN+rVV10 by independent particles, moved to HSE06's gap, without excitons, local fields, phonons or spin–orbit coupling", "program": "dft", "known_error": "In our tests on 54 crystals with direct gaps over 1.2 eV, it missed the refractive index measured below the gap by 3% on average, while Abbe numbers were about a quarter too high, and absorption near the edge was often only half the measured."}, "notes": ["If p, d or f levels of Bi form a band edge, spin–orbit coupling mixes them, which can brighten a weak or forbidden transition, though not one that parity forbids, and can shrink the spread between polarisations.", "The onsets share the error of HSE06's gap. In our tests on 56 compounds of Tl, Pb or Bi, HSE06 without spin–orbit coupling missed the measured gap by 0.5 eV on average, and was usually too wide.", "The remaining notes are on the crystal's structure and ground state.", "Without spin–orbit coupling, the gap in r²SCAN+rVV10 of a compound of Pb, Bi or Po can be far wider than the real one, as it is in PbTe and Bi₂Te₃.", "With spin–orbit coupling a gap in r²SCAN+rVV10 is usually too narrow, so it needn't be nearer the real one than the gap without."], "caution": "Some of these results are doubtful; see the notes after them.", "values": {"refractive_index_at_long_wavelengths": 1.78, "electronic_permittivity": 3.18, "refractive_index_at_589_nm": 1.82, "refractive_index_at_589_nm_by_polarisation": {"across c": 1.84, "along c": 1.78}, "birefringence_at_long_wavelengths": 0.058, "birefringence_at_589_nm": 0.065, "abbe_number": 30, "onset_of_direct_absorption_at_1_per_μm_eV": 5.19, "onset_above_band_gap_eV": 0.18, "onset_of_direct_absorption_at_10_per_μm_eV": 5.29, "direct_absorption_at_589_nm_per_μm": 0, "efficiency_of_an_ideal_solar_cell_0.5_μm_thick_by_direct_absorption_percent": 0.0}, "structure": {"cell": {"a": 6.959, "c": 6.35}, "sites": [["Cs", "1a", 0, 0, 0], ["Bi", "1b", "1/3", "2/3", 0.3186], ["Be", "1c", "2/3", "1/3", 0.5516], ["Cl", "3d", 0.0019, 0.4808, 0.0849], ["Cl", "3d", 0.3561, 0.251, 0.561]], "relaxed_in": "r²SCAN+rVV10", "starting_structure": "a calculated one from the Alexandria database"}, "ground_state": {"method": "r²SCAN+rVV10", "program": "dft", "energy_above_hull_meV_per_atom": 86, "magnetic_order": "none"}, "notes_on_the_results": {"notes": ["Every transition is moved up by 0.83 eV, which makes the least direct gap 5.16 eV, as in HSE06. The band gap in HSE06 is 5.01 eV, and without phonons nothing is absorbed between the two.", "The transition across r²SCAN+rVV10's least direct gap, at M, is weak: its Kane energy 2|p|²/m is 0.13 eV, as a mean over polarisations (0.19 across c and 0.00 along c). The first transition at that point whose mean Kane energy is 1 eV or more lies 0.18 eV higher.", "Some polarisation reaches 1 per μm at 5.18 eV, and at 5.26 eV all of them do, a spread of 0.09 eV. By axis, it is first reached at 5.18 eV across c and 5.26 eV along c.", "Up to 12 eV, the mean ε₂, smoothed by 0.1 eV, has peaks of 3.8 at 6.2 eV, 3.8 at 8.3 eV and 3.6 at 11.2 eV.", "Spin–orbit coupling, which is left out, narrows the least direct gap by 0.92 eV, and may move the onsets by as much.", "The remaining notes are on the crystal's structure and ground state.", "The crystal's relaxation moved far from the starting structure.", "The crystal's strongest bonds, judged by their lengths, formed layers before its relaxation, and now form a three-dimensional network."]}, "run_times": {"this_property": ["HSE06 single point with band energies (9 atoms, 3×3×3 k-mesh, bands at 4 k-points): 21 s on 16 vCPUs (Intel Xeon).", "r²SCAN+rVV10 single point with independent-particle optics (9 atoms, 80 k-points, 82 bands, k·p interpolation between the k-points): 38 s on 4 vCPUs (Intel Xeon).", "r²SCAN+rVV10 single point with independent-particle optics (9 atoms, 80 k-points, 1 k-point for the optics, 24 empty bands): 35 s on 4 vCPUs (Intel Xeon).", "Together these used 10 vCPU-minutes."]}}